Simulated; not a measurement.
{"formula": "Na14Mg2Te9", "space_group": "P-3", "property": "doping limits", "method": {"name": "r²SCAN+rVV10 supercells of the charged native defects, at one k-point, corrected for their size, and set against HSE06's band edges", "program": "VASP 6.6.1, with our DFT code for the band edges and the permittivity, and pydefect 0.10.1 for the correction", "known_error": "Where two crystals' limits differed by 0.75 eV or more, the one with the lower value had reached the higher measured carrier density in 26 of 26 p-type pairs, mostly against three oxides, and 36 of 47 n-type ones, and in wide gaps the limits can be too hopeful by 0.7 eV or more."}, "notes": ["The limits are from vacancies of Na, Mg and Te; interstitial Na, Mg and Te; the antisites Te on Na, Te on Mg, Na on Te, Mg on Te, Mg on Na and Na on Mg. Net charges are in brackets, with any spin. With its electrons paired, each is taken at its usual charges, or, if it has none, at growing charges of both signs, up to one that is too great for it, and beyond 4 only as far as its ions' full charges lead. Unpaired electrons are tried where one of those states has a level for them. A listed state needn't be the defect's stable one anywhere in the gap, and at a high charge may include carriers that the host traps beside it. The supercell has 75 atoms, and its images lie 15.1 Å apart. There, at one mean-value k-point, away from Γ, VASP relaxed 124 defect structures with PBEsol, and then, with r²SCAN+rVV10, each defect's best at each charge that it held. A relaxation stops, often at its first step in the second functional, once it is predicted to gain under 4 meV more in the first or 8 meV in the second, and that gain is counted. One that runs out of steps may have up to 50 meV left. The size correction (after Kumagai and Oba) uses a static permittivity of 6.5 to 6.7 by axis.", "A limit is the Fermi level at which the first of these native defects costs nothing, and says nothing of whether a dopant dissolves or is shallow.", "The remaining notes are on the crystal's structure and ground state.", "The gap in r²SCAN+rVV10 is typically 20 to 30% too narrow, by our tests.", "With spin–orbit coupling a gap in r²SCAN+rVV10 is usually too narrow, so it needn't be nearer the real one than the gap without."], "caution": "Some of these results are doubtful; see the notes after them.", "structure": {"cell": {"a": 8.786, "c": 12.303}, "sites": [["Na", "2c", 0, 0, 0.251], ["Na", "6g", 0.0241, 0.3498, 0.0891], ["Na", "6g", 0.0538, 0.682, 0.4078], ["Mg", "2d", "1/3", "2/3", 0.7422], ["Te", "1a", 0, 0, 0], ["Te", "2d", "1/3", "2/3", 0.9715], ["Te", "6g", 0.0465, 0.6938, 0.6629]], "relaxed_in": "r²SCAN+rVV10", "starting_structure": "a calculated one from the Alexandria database"}, "values": {"host_band_gap_eV": 3.03, "p_type_limit_above_valence_band_eV": 0.87, "n_type_limit_below_conduction_band_eV": 0.14, "growth_for_these_limits": "the best for each doping"}, "ground_state": {"method": "r²SCAN+rVV10", "program": "our DFT code", "energy_above_hull_meV_per_atom": 7, "magnetic_order": "none"}, "notes_on_the_results": {"notes": ["Aligned by the mean electrostatic potential, HSE06's valence-band top lies 0.27 eV below r²SCAN+rVV10's, and its conduction-band bottom 0.04 eV above r²SCAN+rVV10's, whose gap is 2.72 eV with the supercell's settings. These values leave out spin–orbit coupling, which narrows the ground state's gap by 0.23 eV. The chemical potentials are bounded by the crystal's competing phases, calculated in our DFT code with r²SCAN+rVV10 at 0 K. Any lower form of its own formula is ignored. These energies put the crystal 7 meV per atom above its competing phases of other formulas, which is within the functional's error, so it is taken as level with them, which narrows the chemical potentials' range or fixes them.", "p-type limit: 0.87 eV, counted from the valence-band top into the gap. With the Fermi level there, interstitial Na (+) costs nothing. This is with chemical potentials, counted from the elements at 0 K, of −1.61 eV for Na, −2.04 eV for Mg and −0.09 eV for Te, in equilibrium with solid Na₂Te from the Materials Project, solid Na₆MgTe₄ (structure by analogy) and solid NaTe₃ from the Materials Project.", "In that growth, with the Fermi level at the valence-band top, the formation energies, in the order in which the donors would pin it, are −0.87 eV for interstitial Na (+), −0.76 eV for Mg on Na (+), −0.61 eV for interstitial Mg (2+), 0.19 eV for Te on Na (2+, spin 1/2), 0.30 eV for Te on Mg (2+), 0.47 eV for Na on Te (3+), 0.36 eV for the Te vacancy (2+), 0.55 eV for Te on Na (3+), 0.23 eV for Te on Na (+), 1.44 eV for Mg on Te (4+), 1.80 eV for Mg on Te (3+, spin 1/2), 0.74 eV for Te on Mg (+, spin 1/2), 1.77 eV for Na on Te (2+, spin 1/2), 2.86 eV for Mg on Te (2+), 1.59 eV for interstitial Mg (+, spin 1/2), 1.91 eV for the Te vacancy (+, spin 1/2) and 3.31 eV for Na on Te (+). Where a defect costs more at a greater charge, by these energies it never takes that charge with the Fermi level in the gap. For a lower form of Mg on Te (4+) there is only a rough estimate from PBEsol, by which it would pin the Fermi level later. Interstitial Na (+) has 4 Te at 3.16 to 3.25 Å and 6 Na at 3.53 Å.", "n-type limit: 0.14 eV, counted from the conduction-band bottom into the gap. With the Fermi level there, Na on Mg (−) costs nothing. This is with chemical potentials, counted from the elements at 0 K, of −0.59 eV for Na, 0.00 eV for Mg and −2.13 eV for Te, in equilibrium with elemental Mg, solid Na₂Te from the Materials Project and solid Na₆MgTe₄ (structure by analogy). The limit depends on how stable solid Na₆MgTe₄ really is, for which only a predicted structure was used.", "In that growth, with the Fermi level at the conduction-band bottom, the formation energies, in the order in which the acceptors would pin it, are −0.14 eV for Na on Mg (−), −0.06 eV for the Na vacancy (−), 0.77 eV for the Mg vacancy (2−), 1.88 eV for Te on Na (3−), 1.36 eV for interstitial Te (2−), 2.34 eV for Te on Na (2−, spin 1/2), 5.79 eV for Mg on Te (4−), 4.41 eV for Mg on Te (3−, spin 1/2), 3.23 eV for the Te vacancy (2−), 3.61 eV for Mg on Te (2−, spin 1), 5.71 eV for Na on Te (3−), 1.96 eV for interstitial Te (−, spin 1/2), 4.28 eV for Na on Te (2−, spin 1/2), 2.27 eV for the Te vacancy (−, spin 1/2), 2.42 eV for the Mg vacancy (−, spin 1/2), 2.56 eV for Te on Na (−), 2.96 eV for Mg on Te (−, spin 3/2) and 3.40 eV for Na on Te (−). Where a defect costs more at a greater charge, by these energies it never takes that charge with the Fermi level in the gap. Na on Mg (−) has 4 Te at 3.00 to 3.04 Å and 3 Na at 3.59 Å, where Mg had 4 Te at 2.82 Å and 3 Na at 3.71 Å.", "HSE06 often falls short in a gap this wide. DD-RSH-CAM, a hybrid whose exact exchange follows the crystal's screening in r²SCAN, puts the band edges 4.0 eV apart, by our DFT code and without spin–orbit coupling. With its edges in place of HSE06's, the same defects would give a p-type limit of 1.46 eV and an n-type limit of 0.55 eV. In our tests on four oxides and nitrides, published n-type limits lay within about 0.2 eV of DD-RSH-CAM's, and three p-type ones between the two hybrids'.", "Te on Mg (4+) and Te on Mg (3+) are left out, since each doesn't hold that charge here, and takes electrons from the valence band or from distant atoms. Whether a defect holds a charge was tested only in PBEsol or r²SCAN, so a state that is left out might be held with the Fermi level between r²SCAN's band edge and HSE06's.", "The remaining notes are on the crystal's structure and ground state.", "The ground state's band edges weren't searched for again with spin–orbit coupling, so its gap with that may be too wide."]}, "run_times": {"this_property": ["Our DFT code, r²SCAN single point (25 atoms, 18 k-points): 22 s on 4 vCPUs (Intel Xeon).", "Our DFT code, r²SCAN single point (25 atoms, 48 k-points): 14 s on 16 vCPUs (Intel Xeon).", "Our DFT code, r²SCAN single point with band energies, 3 runs (25 atoms): from 15 s (24 k-points, bands at 4 k-points) to 28 s (18 k-points, bands at 37 k-points) on 16 vCPUs (Intel Xeon), summing to 67 s.", "Our DFT code, HSE06 single point with band energies (25 atoms, 18 k-points, bands at 2 k-points): 3.5 min on 32 vCPUs (Intel Xeon).", "Our DFT code, r²SCAN DFPT Γ-point phonons, permittivity and Born charges with their ground state (25 atoms, 18 k-points, further k-points of its own for the field's response): 3.1 min on 16 vCPUs (Intel Xeon).", "pydefect, finite-size charge corrections, 161 runs: 1 to 3 s each on 4 vCPUs, summing to 5.9 min.", "Our DFT code, r²SCAN DFPT permittivity and Born charges with their ground state (25 atoms, 18 k-points, further k-points of its own for the field's response): 67 s on 16 vCPUs (Intel Xeon).", "Our DFT code, RPA@r²SCAN dielectric matrix at one q-point with its ground state (25 atoms, 1 k-point, 3,431 empty bands, 100 eV screening cutoff): 4.2 min on 16 vCPUs (Intel Xeon).", "Our DFT code, DD-RSH-CAM single point (25 atoms, 18 k-points): 3.7 min on 32 vCPUs (Intel Xeon).", "Our DFT code, DD-RSH-CAM's screened stand-in single point with band energies (25 atoms, 18 k-points, bands at 2 k-points): 4.2 min on 32 vCPUs (Intel Xeon).", "Its runs, timed or not, include those on the perfect crystal, and any on an element, but not those behind its hull of competing phases."]}}